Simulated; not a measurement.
{"subject": "Segregation of P in place of Al to the Σ5 (210)[001] symmetric tilt boundary of RuAl (CsCl type)", "series": ["Guests in place of Al at the Σ5 (210)[001] symmetric tilt boundary of RuAl (CsCl type), in which the guest changes", "P in place of Al at the grain boundaries of RuAl (CsCl type), in which the boundary changes"], "method": "Plane-wave PAW r²SCAN, at a cutoff of 450 eV, with no spin–orbit coupling, zero-point energy or entropy. The periodic cell has 204 sites and one guest for every 1.19 nm² of the boundary, 8.9 Å from its images. Its size is fixed, and its second boundary, whose atoms are held, is 11.6 Å away. The learned potential PET-MAD proposed forms at the boundary from 58 starts. r²SCAN relaxed 7 of those forms, mostly the likeliest to be lowest. The perfect crystal, in a cell of 128 sites, was searched likewise. Throughout, the perfect crystal included, the guest replaces one Al atom. It may prefer another sort of site, which isn't compared here. A guest beside a vacancy wasn't tried, and a large one may lie lower there. Relaxations ran to 0.015 eV/Å, looser than the program's default, on 3 k-points with a Gaussian smearing of 0.25 eV. Each energy is a single point on 20 k-points, at a smearing of 0.15 eV, with a search for lower electronic states, extrapolated to no smearing. In those the program solves a few k-points and interpolates to the rest, which isn't its default, and the search's trials take a coarser mesh. The other cells' meshes are about as dense. The other methods are such single points on r²SCAN's lowest structures, scaled to their own volume of RuAl: PBEsol (360 eV, lengths × 0.9975) and RPBE (360 eV, lengths × 1.0131). Neighbours are an element's atoms up to 1.25 times as far as its nearest. A Bader charge is left out where the program warned that the basins are ill-defined. A segregation energy is a form's energy less that of the guest's lowest form in the perfect crystal, so a negative one means that the boundary binds it. Whether the guest would dissolve or precipitate isn't tested.", "known_errors": "In our tests on 6 cases in conducting compounds, twice the area moved the lowest segregation energy by 0.03 eV on average (3% of the mean size, and at most 0.05 eV), and the change in the work of separation by 0.02 eV on average (2% of the mean size, and at most 0.03 eV). Harder searches on other potentials found a form over 0.05 eV lower, in the bulk or at the boundary, in 1 of 20 random cases, and on the faces in 1 of 20. The wider cells were of NiAl, RuAl and TiN, the searches were in those, ZrN and TaN, and neither had a silicide or an antisite.", "lab_check": "Too few measurements could be compared to pass or fail our segregation energies in conducting compounds. Against the only one, a loosely measured free energy in NiAl, r²SCAN bound the guest too strongly, by 438% of the measured size.", "clean_boundary": {"method": "r²SCAN", "crystal": "CsCl type", "sigma": 5, "disorientation_deg": 36.87, "energy_J_m2": 1.198, "excess_volume_A": 0.22, "work_of_separation_J_m2": 3.83, "roomiest_hole_radius_A": 2.08, "roomiest_hole_radius_in_the_bulk_A": 1.67, "repeat_in_coincidence_cells": 2, "found_by": "A search of 1,671 trials on interatomic potentials, ranked by the learned PET-MAD, varied the grains' slide, the boundary's number of atoms and its repeat, at the crystal's composition. r²SCAN relaxed the lowest candidates, and this is the lowest of those that ended soundly, or the simplest that ties with it."}, "in_the_perfect_crystal": [{"form": "in place of Al", "r²SCAN": {"site_without_the_guest": {"neighbours": "8 Ru at a mean 2.58 Å and 6 Al at a mean 2.98 Å", "Voronoi_volume_A3": 13.3}, "guest_to_neighbours_A": {"Ru": [2.48, 2.48, 2.48, 2.48, 2.48, 2.48, 2.48, 2.48], "Al": [3.07, 3.07, 3.07, 3.07, 3.07, 3.07]}, "guest_Voronoi_volume_A3": 12.3, "largest_move_of_the_host_A": 0.1, "guest_Bader_charge_e": -0.27}}], "at_the_boundary": [{"form": "in place of Al, 0.3 Å from the plane (the tightest site)", "such_places_per_nm2": 2.51, "r²SCAN": {"site_without_the_guest": {"neighbours": "6 Ru at a mean 2.45 Å and 6 Al at a mean 2.90 Å", "Voronoi_volume_A3": 12.8}, "guest_to_neighbours_A": {"Ru": [2.31, 2.31, 2.33, 2.33, 2.33, 2.33], "Al": [2.66, 2.73, 3.0, 3.1, 3.1, 3.3]}, "guest_Voronoi_volume_A3": 11.5, "largest_move_of_the_host_A": 0.16, "segregation_energy_eV": -0.84}}, {"form": "in place of Al, 1.6 Å from the plane", "such_places_per_nm2": 2.51, "r²SCAN": {"site_without_the_guest": {"neighbours": "7 Ru at a mean 2.52 Å and 5 Al at a mean 2.97 Å", "Voronoi_volume_A3": 13.3}, "guest_to_neighbours_A": {"Ru": [2.28, 2.31, 2.31, 2.48, 2.48, 2.54, 2.54], "Al": [2.8, 2.87, 3.05, 3.05, 3.48]}, "guest_Voronoi_volume_A3": 12.1, "largest_move_of_the_host_A": 0.23, "guest_Bader_charge_e": -0.3, "segregation_energy_eV": -0.61}}, {"form": "in place of Al, 0.2 Å from the plane", "such_places_per_nm2": 2.51, "r²SCAN": {"site_without_the_guest": {"neighbours": "7 Ru at a mean 2.54 Å and 5 Al at a mean 2.95 Å", "Voronoi_volume_A3": 13.2}, "guest_to_neighbours_A": {"Ru": [2.34, 2.34, 2.36, 2.36, 2.38, 2.38, 2.93], "Al": [2.72, 2.75, 3.1, 3.1]}, "guest_Voronoi_volume_A3": 11.9, "largest_move_of_the_host_A": 0.17, "guest_Bader_charge_e": -0.41, "segregation_energy_eV": -0.27}}, {"form": "in place of Al, 1.6 Å from the plane", "such_places_per_nm2": 2.51, "r²SCAN": {"site_without_the_guest": {"neighbours": "6 Ru at a mean 2.54 Å and 6 Al at a mean 2.90 Å", "Voronoi_volume_A3": 13.9}, "guest_to_neighbours_A": {"Ru": [2.3, 2.3, 2.46, 2.46, 2.48, 2.48], "Al": [2.63, 2.83, 2.85, 3.09, 3.09]}, "guest_Voronoi_volume_A3": 12.6, "largest_move_of_the_host_A": 0.16, "segregation_energy_eV": -0.13}}, {"form": "in place of Al, 3.6 Å from the plane", "such_places_per_nm2": 2.51, "r²SCAN": {"site_without_the_guest": {"neighbours": "9 Ru at a mean 2.63 Å and 5 Al at a mean 2.98 Å", "Voronoi_volume_A3": 13.1}, "guest_to_neighbours_A": {"Ru": [2.39, 2.39, 2.45, 2.45, 2.5, 2.5, 2.55, 2.55], "Al": [2.88, 3.03, 3.05, 3.05, 3.19]}, "guest_Voronoi_volume_A3": 12.1, "largest_move_of_the_host_A": 0.1, "guest_Bader_charge_e": -0.23, "segregation_energy_eV": 0.09}}, {"form": "in place of Al, 3.5 Å from the plane", "such_places_per_nm2": 2.51, "r²SCAN": {"site_without_the_guest": {"neighbours": "8 Ru at a mean 2.59 Å and 6 Al at a mean 2.99 Å", "Voronoi_volume_A3": 13.3}, "guest_to_neighbours_A": {"Ru": [2.41, 2.41, 2.51, 2.51, 2.51, 2.51, 2.52, 2.52], "Al": [2.92, 3.01, 3.04, 3.06, 3.06, 3.36]}, "guest_Voronoi_volume_A3": 12.4, "largest_move_of_the_host_A": 0.11, "segregation_energy_eV": 0.24}}, {"form": "in place of Al, 1.9 Å from the plane (the roomiest site)", "such_places_per_nm2": 2.51, "r²SCAN": {"site_without_the_guest": {"neighbours": "9 Ru at a mean 2.70 Å and 5 Al at a mean 3.03 Å", "Voronoi_volume_A3": 14.4}, "guest_off_that_site_A": 0.53, "guest_to_neighbours_A": {"Ru": [2.33, 2.33, 2.45, 2.45, 2.45, 2.45], "Al": [2.91, 2.91, 3.01, 3.11, 3.11]}, "guest_Voronoi_volume_A3": 13.4, "largest_move_of_the_host_A": 0.18, "guest_Bader_charge_e": -0.25, "segregation_energy_eV": 0.84}}], "lowest_form": {"segregation_energy_eV": {"r²SCAN": -0.84, "PBEsol": -0.75, "RPBE": -0.8}, "agreement": "The methods agree on the sign. In r²SCAN, PBEsol and RPBE the boundary binds the guest. They span 0.09 eV, or 11% of the largest."}, "cohesion": {"method": "The cell is parted at the weakest cut that was found for the clean boundary (others may be as weak) by 13 Å of vacuum, with a dipole correction, and relaxed. The change in the work of separation is the guest's energy on the faces less that in its lowest form at the boundary (Rice and Wang's measure), so a positive one strengthens it and a negative one embrittles it. This is ideal brittle parting, with no plasticity, and it matters only as far as the guest gathers there. r²SCAN relaxed 5 of the potential's forms on the faces.", "lab_check": "Too few measurements could be compared to pass or fail our changes to cohesion in conducting compounds. r²SCAN had the right sign for 0 of 2 guests that mechanical tests find to strengthen NiAl's boundaries, or for 2 of 2 with the guest left where the cut finds it. No other compound was checked.", "doubts": ["Some of these results are doubtful; see the notes after them."], "with_the_guest_in_its_lowest_form_on_or_just_under_either_face": {"form": "in place of Al, 0.2 Å beneath the outermost plane of a face that ends in Al", "r²SCAN": {"site_without_the_guest": {"neighbours": "4 Ru at a mean 2.47 Å and 4 Al at a mean 2.95 Å"}, "guest_to_neighbours_A": {"Ru": [2.28, 2.28, 2.33, 2.33], "Al": [2.59, 3.07, 3.07, 3.17]}, "largest_move_of_the_host_A": 0.08, "guest_Bader_charge_e": -0.36, "change_in_work_function_eV": 0.06, "segregation_energy_eV": -0.6}, "change_in_work_of_separation_eV_per_guest": {"r²SCAN": 0.24, "PBEsol": 0.32, "RPBE": 0.15}, "at_this_coverage": {"r²SCAN": {"J_m2": 0.03, "percent_of_the_clean_work": 0.8}}, "agreement": "The methods agree on the sign. In r²SCAN, PBEsol and RPBE it raises the work of separation of the boundary. They span 0.17 eV, or 53% of the largest."}, "with_the_guest_left_where_that_cut_finds_it": {"form": "in place of Al, 0.2 Å beneath the outermost plane of a face that ends in Al", "r²SCAN": {"site_without_the_guest": {"neighbours": "4 Ru at a mean 2.49 Å and 4 Al at a mean 2.96 Å"}, "guest_to_neighbours_A": {"Ru": [2.31, 2.31, 2.31, 2.31], "Al": [2.63, 3.06, 3.07, 3.2]}, "largest_move_of_the_host_A": 0.08, "guest_Bader_charge_e": -0.37, "change_in_work_function_eV": 0.05, "segregation_energy_eV": -0.39}, "change_in_work_of_separation_eV_per_guest": {"r²SCAN": 0.45, "PBEsol": 0.5, "RPBE": 0.31}, "at_this_coverage": {"r²SCAN": {"J_m2": 0.06, "percent_of_the_clean_work": 1.6}}, "agreement": "The methods agree on the sign. In r²SCAN, PBEsol and RPBE it raises the work of this parting, which isn't the easiest. They span 0.19 eV, or 38% of the largest."}, "notes_on_the_results": {"doubts": ["In r²SCAN, on the faces, the cell without the guest is magnetic, which may be an artefact."]}}, "structure": {"about": "The lowest form at the boundary, relaxed in r²SCAN, in Å, from the guest outwards. The boundary is normal to z.", "cell": [[8.949, 0.0, 0.0], [0.0, 13.341, 0.0], [0.0, 0.0, 23.119]], "atoms": "P 0.00 0.00 0.00; Ru -1.45 0.60 -1.70; Ru 1.45 0.60 -1.70; Ru 1.45 0.91 1.57; Ru -1.45 0.91 1.57; Ru 1.47 -1.80 0.20; Ru -1.47 -1.80 0.20; Al 0.00 -1.11 2.42; Al 0.00 -1.54 -2.26; Al 0.00 2.70 -1.30; Al -3.09 0.09 -0.01; Al 3.09 0.09 -0.01; Al 0.00 3.04 1.29; Al 0.00 -3.68 1.27; Al 2.97 -1.11 2.38; Al -2.97 -1.11 2.38; Al -2.95 -1.53 -2.21; Al 2.95 -1.53 -2.21; Al 0.00 1.23 -3.81; Al 0.00 1.60 3.72; Al -2.98 2.65 -1.31; Al 2.98 2.65 -1.31; Ru 0.00 -4.11 -1.11; Al 2.98 2.98 1.29; Al -2.98 2.98 1.29; Ru -1.49 -3.06 3.12; Ru 1.49 -3.06 3.12; Ru -1.49 -0.37 4.36; Ru 1.49 -0.37 4.36; Ru -1.49 -0.83 -4.33; Ru 1.49 -0.83 -4.33; Ru -1.49 3.26 -3.17; Ru 1.49 3.26 -3.17; Ru 1.50 4.58 -0.15; Ru -1.50 4.58 -0.15; Ru -1.49 -3.46 -3.09; Ru 1.49 -3.46 -3.09; Ru 4.47 -1.94 0.18; Ru -4.47 0.59 -1.91; Ru 4.47 0.94 1.77; Al -2.96 -3.69 1.29; Al 2.96 -3.69 1.29; Al -2.95 1.24 -3.86; Al 2.95 1.24 -3.86; Ru 1.49 3.64 3.11; Ru -1.49 3.64 3.11; Al 2.97 1.61 3.76; Al -2.97 1.61 3.76; Ru 2.97 -4.10 -1.11; Ru -2.97 -4.10 -1.11; Al 0.00 -2.35 5.11; Al 0.00 5.19 -2.45; Al 0.00 -2.74 -5.19; Al 0.00 5.59 2.40; Ru 1.49 -5.78 1.63; Ru -1.49 -5.78 1.64; Ru -4.47 -3.06 3.12; Ru 4.47 -0.38 4.37; Ru -1.48 1.89 -5.81; Ru 1.48 1.89 -5.81; Ru -4.47 -0.84 -4.34; Al 0.00 -5.10 3.71; Ru 1.49 2.31 5.73; Ru -1.49 2.31 5.73; Al 0.00 0.29 6.36; Al -2.98 -2.35 5.11; Al 2.98 -2.35 5.11; Al 0.00 -0.13 -6.37; Ru -4.47 3.25 -3.17; Ru 4.47 4.57 -0.15; Ru 4.47 -3.44 -3.08; Al -2.99 5.18 -2.44; Al 2.99 5.18 -2.44; Al 0.00 3.92 -5.20; Ru -1.49 -6.07 -1.95; Ru 1.49 -6.07 -1.95; Ru 4.47 3.64 3.12; Al 2.98 -2.74 -5.19; Al -2.98 -2.74 -5.19; Al 0.00 6.64 -0.10; Al 0.00 -5.42 -3.94; Al 0.00 4.34 5.18; Al -2.98 5.59 2.40; Al 2.99 5.59 2.40; Al -2.98 -5.09 3.72; Al 2.98 -5.09 3.72; Al -2.98 0.29 6.36; Al 2.98 0.29 6.36; Al -2.98 -0.13 -6.37; Al 2.98 -0.13 -6.37; Al -2.98 3.92 -5.20; Al 2.98 3.92 -5.20; Al -2.99 6.65 -0.10; Al 2.99 6.65 -0.10; Al -2.99 -5.41 -3.93; Al 2.99 -5.41 -3.93; Ru -1.49 -4.40 5.71; Ru 1.49 -4.40 5.71; Al -2.98 4.33 5.18; Al 2.98 4.33 5.18; Ru -1.49 -1.69 7.10; Ru 1.49 -1.69 7.10; Ru -4.47 -5.77 1.64; Ru 1.49 5.90 -4.46; Ru -1.50 5.90 -4.46; Ru -4.47 1.89 -5.81; Ru 1.49 -2.07 -7.17; Ru -1.49 -2.07 -7.17; Ru 4.47 2.31 5.74; Ru 1.49 -4.73 -5.85; Ru -1.49 -4.73 -5.85; Ru -4.47 -6.05 -1.96; Ru -1.49 6.27 4.38; Ru 1.49 6.27 4.38; Al 0.00 2.59 -7.80; Al 0.00 2.96 7.70; Al 0.00 -3.72 7.62; Ru -4.47 -4.40 5.71; Ru -4.47 -1.69 7.10; Ru -1.49 0.94 8.39; Ru 1.49 0.94 8.39; Ru -1.49 0.56 -8.43; Ru 1.49 0.56 -8.43; Ru -4.47 5.90 -4.46; Ru -1.49 4.59 -7.19; Ru 1.49 4.59 -7.19; Ru -4.47 -2.07 -7.17; Al -2.98 2.59 -7.80; Al 2.98 2.59 -7.80; Ru 4.47 -4.73 -5.85; Al -2.98 2.96 7.69; Al 2.98 2.96 7.69; Al 0.00 -4.03 -7.84; Ru -4.47 6.28 4.38; Ru -1.49 5.05 7.21; Ru 1.49 5.05 7.21; Al -2.98 -3.72 7.62; Al 2.98 -3.72 7.62; Al 0.00 -6.39 6.36; Al 0.00 -0.98 9.12; Al 0.00 6.56 -6.45; Al 0.00 -1.38 -9.16; Al -2.98 -4.03 -7.84; Al 2.98 -4.03 -7.84; Al -2.98 -6.39 6.36; Al 2.98 -6.39 6.36; Ru -4.47 0.94 8.38; Ru -4.47 0.56 -8.43; Ru -4.47 4.59 -7.19; Al -2.98 -0.98 9.12; Al 2.98 -0.98 9.12; Al -2.98 6.56 -6.45; Al 2.98 6.56 -6.45; Al -2.98 -1.38 -9.16; Al 2.98 -1.38 -9.16; Ru -4.47 5.05 7.21; Ru -1.49 -3.08 9.61; Ru 1.49 -3.08 9.61; Ru -1.49 -5.68 8.46; Ru 1.49 -5.68 8.46; Al 0.00 1.22 -10.27; Al 0.00 1.55 10.25; Ru -1.49 3.60 9.71; Ru 1.49 3.60 9.71; Ru -1.49 3.27 -9.85; Ru 1.49 3.27 -9.85; Ru -1.49 -6.07 -8.43; Ru 1.49 -6.07 -8.43; Ru -1.49 -3.35 -9.92; Ru 1.49 -3.35 -9.92; Al 0.00 5.32 -9.18; Al -2.98 1.22 -10.27; Al 2.98 1.22 -10.27; Al -2.98 1.55 10.25; Al 2.98 1.55 10.25; Al 0.00 5.73 9.35; Al -2.98 5.32 -9.18; Al 2.98 5.32 -9.18; Ru -4.47 -3.08 9.61; Ru -4.47 -5.68 8.46; Ru -4.47 3.60 9.71; Ru -4.47 3.27 -9.84; Ru -4.47 -6.07 -8.43; Al -2.98 5.73 9.35; Al 2.98 5.73 9.35; Ru -4.47 -3.35 -9.92; Ru -1.49 -0.37 11.41; Ru 1.49 -0.37 11.41; Ru 0.00 -5.05 10.44; Al 0.00 -5.43 -10.27; Al 0.00 -2.44 11.46; Ru -2.98 -5.05 10.44; Ru 2.98 -5.05 10.44; Al -2.98 -5.43 -10.27; Al 2.98 -5.43 -10.27; Al -2.98 -2.44 11.46; Al 2.98 -2.44 11.46; Al 0.00 4.12 11.54; Ru -4.47 -0.37 11.41; Al -2.98 4.12 11.54; Al 2.98 4.12 11.54; Ru -1.49 6.11 -11.37; Ru 1.49 6.11 -11.37; Ru -4.47 6.11 -11.37"}, "run_times": ["relaxations with the learned potential PET-MAD, which propose the guest's sites, 3 runs (128 to 204 atoms): 54 to 465 s each on 16 vCPUs (AMD EPYC).", "r²SCAN relaxation, 11 runs (128 to 204 atoms): 93 to 648 s each on 8 vCPUs (AMD EPYC, AMD EPYC 9755, Intel Xeon).", "r²SCAN single point, with a search for lower electronic states, in the DFT code, 8 runs (128 to 204 atoms): 162 to 1,819 s each on 16 vCPUs (AMD EPYC, Intel Xeon).", "r²SCAN single point, with a search for lower electronic states, in the DFT code, 2 runs (128 to 204 atoms): 39 to 294 s each on one H200.", "PBEsol stresses of the perfect crystal, for its lattice, in the DFT code (2 atoms): 5 s on 16 vCPUs (AMD EPYC).", "PBEsol single point, with a search for lower electronic states, in the DFT code, 3 runs (128 to 204 atoms): 17 to 41 s each on one H200.", "RPBE stresses of the perfect crystal, for its lattice, in the DFT code (2 atoms): 5 s on 16 vCPUs (AMD EPYC).", "RPBE single point, with a search for lower electronic states, in the DFT code, 2 runs (128 to 204 atoms): 25 to 46 s each on one H200.", "RPBE single point, with a search for lower electronic states, in the DFT code, 3 runs (128 to 204 atoms): 21 to 45 s each on one H100.", "r²SCAN single point, with a search for lower electronic states, in the DFT code, 4 runs (204 atoms): 46 to 256 s each on one H100.", "PBEsol single point, with a search for lower electronic states, in the DFT code, 2 runs (204 atoms): 361 to 368 s each on 16 vCPUs (AMD EPYC).", "RPBE single point, with a search for lower electronic states, in the DFT code, 2 runs (204 atoms): 357 to 416 s each on 16 vCPUs (Intel Xeon).", "r²SCAN relaxation, 7 runs (204 atoms): 1,009 to 2,306 s each on 16 vCPUs (AMD EPYC, Intel Xeon).", "PBEsol single point, with a search for lower electronic states, in the DFT code, 2 runs (204 atoms): 34 to 35 s each on one H100."]}